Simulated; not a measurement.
{"material": "amorphous SiO₂/largely crystalline HfO₂ with an oxide layer of 75% Al and 25% Ca", "family": "dipole layers between amorphous silica and largely crystalline hafnia", "design": {"dopant": "Ca", "codopant": "Al", "share": 75}, "added_cations_1e14_per_cm2": {"Al": 5.44, "Ca": 1.81}, "method": "Learned potentials made this structure. NEP89 quenched the two films, and PET-MAD relaxed them, and then, with every mass set to 25 u, melted the middle of the stack at 5000 K, held it at 3200 K for 4.5 ps, cooled it to 1400 K in 9 ps and then to 100 K, and relaxed it. r²SCAN at 500 eV (PAW, Γ point, dipole correction) then relaxed it for up to 12 steps, towards 0.12 eV/Å. Atoms tagged 0 stayed where the potentials put them, and those tagged 2 moved as one body. The undoped stacks' and crystalline oxides' values were calculated beforehand in the DFT code, with the same PAW files. A threshold shift is the vacuum step of a blank, which is the same stack with a layer of HfO₂, less this stack's.", "check_against_measurements": "This method missed its check: for six elements, differences between mean shifts were 0.32 V off, where 0.25 was allowed and predicting no change gives 0.44. That supports a large change's direction, and not its size. The other quantities are unchecked. Measured with Al alone, in other stacks: +40 mV for each 10¹⁴/cm² (Suarez-Segovia et al., IEEE Electron Device Letters), and +0.12 V for 0.56 nm of its oxide (Zheng et al., IEEE Transactions on Electron Devices, 2022). No measured shift was compared for Ca.", "limits": "There is no silicon channel, gate metal or fixed charge, and the layer was put at the interface by hand. The potentials have no explicit long-range electrostatics. PET-MAD's energies favour large dipoles more than r²SCAN's do, so it probably exaggerates differences between layers. The slab's free faces can set its gap. The melt's height is fixed by an assumed volume for each oxide, which the added thickness mostly repeats.", "note": "This is one small glass. Its step scatters from glass to glass by 0.6 to 1.2 V, depending on the layer, so only the mean of many is a prediction. A state's shares are as the DFT code divides it among the atoms, and another division would give other shares.", "zero_of_the_shifts": "The blank only adds HfO₂ to HfO₂, which should shift nothing, yet its vacuum step lies 0.26 ± 0.05 V from that of the stack with no layer, for an unknown cause. So the zero of these shifts is unsure by about that much, and those from the blank were mostly more negative than the measured ones. This layer's mean shift is negative from the blank and positive from the stack with no layer, so the calculation doesn't show which way it moves a threshold.", "threshold_shift_of_all_cells_V": {"mean": -0.211, "standard_error": 0.076, "cells": 126, "mean_from_the_stack_with_no_layer": 0.06}, "r2SCAN": {"vacuum_step_hafnia_less_silica_eV": -1.422, "slab_gap_eV": 3.824, "highest_filled_state_shares": {"Si": 0.0, "O": 0.94, "Hf": 0.02, "Al": 0.03, "Ca": 0.01}, "lowest_empty_state_shares": {"Si": 0.0, "O": 0.39, "Hf": 0.61, "Al": 0.0, "Ca": 0.0}, "threshold_shift_V": -0.43, "largest_force_left_eV_per_angstrom": 0.095, "dopants": {"Al": {"effective_coordination_number": 3.92, "oxygen_bond_angstrom": 1.765, "share_of_its_oxygens_on_Si": 0.47, "share_of_its_oxygens_on_Hf": 0.53}, "Ca": {"effective_coordination_number": 4.07, "oxygen_bond_angstrom": 2.313, "share_of_its_oxygens_on_Si": 0.62, "share_of_its_oxygens_on_Hf": 0.38}}, "Si_O_Si_bridges": 40, "oxygens_on_one_Si": 16, "O_O_bonds": 0}, "structure_from_the_learned_potentials": {"cell_angstrom": [10.5, 10.5, 28.0], "elements": "Si Si Si O O O O O Si O O O O O O O O O Si O Si O O O Si O O O O O Si O Si O O Si Si O Si Si Si O O O Si O O O Si O O Si O Si Si O O O O O O O O Si O O O Si Si O Si Si Hf O O Hf Hf O Hf O O O O O O Hf O Hf O Hf Hf O O Hf Hf O O O O Hf O O Hf O O O O Hf Hf Hf O Hf O O O O O Hf O O O O O Hf O Hf Hf O Hf O O O Hf O Hf O O O O O Hf O O O Al O Al Al Al O O Ca Ca O O O Al O Al O O O O", "tags": "1010001100100101101101001010101101011000111101100110110100011001010110001221222122211212222212121222111211211122111121211121212211112222212111211111111111111111111", "positions_angstrom": [[4.819, 7.947, 11.254], [5.356, 6.507, 5.795], [5.607, 1.532, 9.124], [4.18, 5.397, 5.634], [1.628, 4.806, 5.563], [1.114, 8.47, 7.729], [4.817, 2.358, 10.224], [3.731, 4.714, 10.347], [8.049, 5.33, 6.007], [6.78, 2.412, 8.46], [0.502, 3.713, 14.597], [6.089, 2.103, 5.943], [2.906, 4.525, 7.859], [0.627, 1.742, 12.821], [0.042, 10.028, 5.931], [8.871, 2.763, 13.522], [5.459, 6.502, 11.556], [6.75, 5.894, 5.202], [2.875, 5.522, 9.167], [5.182, 9.006, 12.387], [1.043, 8.726, 6.137], [5.371, 8.207, 9.721], [2.514, 9.02, 5.578], [9.442, 9.755, 8.263], [0.039, 1.791, 9.412], [4.476, 9.098, 7.482], [3.167, 7.955, 11.124], [7.927, 3.803, 6.516], [0.955, 8.132, 12.59], [8.487, 1.21, 6.712], [0.229, 4.604, 10.37], [1.136, 1.043, 10.302], [0.017, 8.71, 8.887], [7.279, 0.332, 16.966], [3.513, 2.834, 5.922], [1.773, 1.288, 11.755], [10.369, 3.148, 13.174], [0.571, 7.324, 5.477], [4.574, 1.642, 6.295], [4.758, 7.742, 8.315], [4.097, 3.363, 11.226], [0.08, 4.255, 11.958], [6.542, 0.423, 9.898], [4.966, 3.438, 12.63], [0.358, 5.767, 5.916], [0.517, 3.314, 9.491], [0.801, 8.99, 10.253], [5.62, 6.753, 7.378], [9.351, 6.058, 8.442], [1.413, 5.662, 9.95], [9.276, 5.118, 9.773], [4.083, 9.208, 5.901], [2.755, 2.58, 11.75], [10.004, 7.807, 17.739], [9.804, 0.37, 7.135], [9.544, 7.468, 9.237], [4.896, 7.964, 5.176], [0.142, 5.61, 7.537], [4.504, 1.344, 7.899], [8.406, 10.12, 11.817], [9.992, 6.772, 14.145], [0.369, 1.413, 7.839], [4.37, 0.25, 5.477], [4.916, 6.73, 15.446], [9.456, 5.36, 5.18], [8.885, 7.76, 16.533], [3.315, 7.041, 8.482], [1.879, 8.848, 11.489], [7.797, 0.83, 10.924], [8.207, 6.273, 7.328], [3.06, 4.377, 6.235], [7.349, 2.369, 6.924], [6.799, 8.797, 16.694], [9.901, 5.334, 22.768], [6.404, 8.141, 22.823], [8.201, 0.086, 18.749], [1.154, 9.292, 22.392], [9.903, 0.084, 22.769], [8.152, 4.042, 22.397], [4.996, 3.824, 17.391], [1.153, 7.822, 21.002], [1.151, 5.298, 20.81], [2.901, 5.335, 22.763], [10.162, 4.109, 18.566], [8.808, 4.984, 16.549], [2.903, 1.459, 21.293], [8.654, 2.19, 16.192], [8.155, 9.291, 22.396], [6.4, 2.892, 22.824], [6.402, 1.455, 21.298], [1.152, 4.042, 22.391], [8.15, 2.571, 21.01], [6.441, 6.067, 19.036], [2.903, 6.708, 21.293], [8.216, 5.067, 18.596], [4.661, 0.048, 20.811], [6.577, 9.642, 14.851], [2.904, 8.145, 22.819], [4.658, 5.299, 20.812], [4.653, 4.042, 22.394], [2.912, 4.075, 18.879], [2.947, 6.602, 19.164], [1.105, 0.398, 18.606], [8.153, 7.821, 21.007], [7.443, 7.346, 13.476], [7.401, 4.886, 13.494], [8.152, 5.295, 20.813], [2.78, 8.141, 16.736], [8.344, 6.28, 14.955], [3.153, 2.79, 17.316], [4.655, 7.823, 21.005], [9.9, 1.456, 21.296], [0.992, 7.114, 17.396], [7.428, 3.351, 18.309], [7.58, 8.789, 18.558], [6.352, 0.999, 19.2], [8.152, 0.046, 20.814], [6.605, 2.297, 16.836], [6.402, 5.332, 22.77], [9.855, 1.245, 19.206], [3.308, 3.212, 15.173], [1.62, 4.414, 16.776], [1.151, 0.048, 20.809], [10.146, 3.302, 16.646], [9.906, 8.144, 22.819], [4.552, 0.055, 18.63], [4.656, 9.292, 22.394], [1.15, 2.571, 21.002], [1.308, 5.369, 18.623], [4.31, 0.701, 14.034], [4.631, 1.337, 17.087], [9.726, 6.72, 19.006], [6.404, 6.706, 21.297], [4.653, 2.573, 21.004], [9.902, 6.707, 21.295], [6.403, 0.082, 22.772], [2.904, 0.085, 22.762], [4.301, 8.238, 15.116], [2.901, 2.894, 22.817], [10.195, 9.376, 18.189], [4.578, 5.382, 18.613], [2.935, 1.36, 19.127], [9.903, 2.894, 22.821], [4.01, 6.356, 16.78], [7.124, 3.188, 13.209], [4.962, 5.781, 14.204], [6.217, 6.127, 13.03], [5.009, 9.621, 14.007], [4.548, 2.391, 14.132], [1.182, 1.824, 17.165], [2.581, 9.574, 18.103], [9.101, 7.996, 12.068], [8.05, 0.589, 14.021], [6.288, 2.545, 14.749], [2.355, 10.31, 12.049], [4.985, 8.932, 17.576], [1.128, 7.419, 14.197], [9.042, 1.531, 10.01], [2.079, 4.513, 15.039], [6.46, 6.855, 16.033], [7.147, 1.868, 12.01], [1.58, 8.676, 15.353], [2.211, 6.114, 14.523]]}, "structure_after_r2SCAN": {"cell_angstrom": [10.5, 10.5, 28.0], "elements": "Si Si Si O O O O O Si O O O O O O O O O Si O Si O O O Si O O O O O Si O Si O O Si Si O Si Si Si O O O Si O O O Si O O Si O Si Si O O O O O O O O Si O O O Si Si O Si Si Hf O O Hf Hf O Hf O O O O O O Hf O Hf O Hf Hf O O Hf Hf O O O O Hf O O Hf O O O O Hf Hf Hf O Hf O O O O O Hf O O O O O Hf O Hf Hf O Hf O O O Hf O Hf O O O O O Hf O O O Al O Al Al Al O O Ca Ca O O O Al O Al O O O O", "tags": "1010001100100101101101001010101101011000111101100110110100011001010110001221222122211212222212121222111211211122111121211121212211112222212111211111111111111111111", "positions_angstrom": [[4.859, 8.072, 11.157], [5.356, 6.507, 5.795], [5.595, 1.552, 9.126], [4.18, 5.397, 5.634], [1.628, 4.806, 5.563], [1.114, 8.47, 7.729], [4.774, 2.366, 10.211], [3.761, 4.766, 10.294], [8.049, 5.33, 6.007], [6.78, 2.412, 8.46], [0.586, 3.962, 14.471], [6.089, 2.103, 5.943], [2.906, 4.525, 7.859], [0.653, 1.81, 12.847], [0.042, 10.028, 5.931], [8.966, 2.84, 13.75], [5.375, 6.581, 11.437], [6.75, 5.894, 5.202], [2.871, 5.54, 9.146], [5.286, 9.179, 12.204], [1.043, 8.726, 6.137], [5.448, 8.282, 9.643], [2.514, 9.02, 5.578], [9.442, 9.755, 8.263], [0.067, 1.866, 9.373], [4.476, 9.098, 7.482], [3.215, 8.137, 10.999], [7.927, 3.803, 6.516], [1.017, 8.357, 12.491], [8.487, 1.21, 6.712], [0.226, 4.629, 10.319], [1.151, 1.194, 10.326], [0.017, 8.71, 8.887], [7.105, 0.713, 16.6], [3.513, 2.834, 5.922], [1.82, 1.429, 11.762], [10.415, 3.23, 13.179], [0.571, 7.324, 5.477], [4.574, 1.642, 6.295], [4.758, 7.742, 8.315], [4.132, 3.449, 11.188], [0.032, 4.239, 11.887], [6.551, 0.485, 9.931], [5.072, 3.596, 12.518], [0.358, 5.767, 5.916], [0.532, 3.393, 9.376], [0.818, 9.129, 10.197], [5.62, 6.753, 7.378], [9.351, 6.058, 8.442], [1.415, 5.695, 9.949], [9.254, 5.119, 9.76], [4.083, 9.208, 5.901], [2.774, 2.739, 11.787], [10.157, 8.304, 17.438], [9.804, 0.37, 7.135], [9.575, 7.46, 9.267], [4.896, 7.964, 5.176], [0.142, 5.61, 7.537], [4.504, 1.344, 7.899], [8.517, 10.222, 11.698], [10.074, 7.145, 14.081], [0.369, 1.413, 7.839], [4.37, 0.25, 5.477], [5.059, 7.024, 15.211], [9.456, 5.36, 5.18], [8.936, 8.033, 16.379], [3.315, 7.041, 8.482], [1.95, 9.032, 11.394], [7.858, 0.93, 10.852], [8.207, 6.273, 7.328], [3.06, 4.377, 6.235], [7.349, 2.369, 6.924], [6.905, 9.166, 16.54], [10.045, 5.98, 22.407], [6.548, 8.786, 22.462], [8.329, 0.81, 18.291], [1.298, 9.938, 22.031], [10.047, 0.729, 22.408], [8.296, 4.687, 22.036], [4.998, 4.272, 17.057], [1.297, 8.468, 20.641], [1.295, 5.943, 20.449], [3.045, 5.98, 22.403], [10.208, 4.72, 18.287], [8.793, 5.205, 16.198], [3.047, 2.104, 20.933], [8.68, 2.483, 16.815], [8.299, 9.936, 22.036], [6.544, 3.537, 22.463], [6.546, 2.1, 20.938], [1.296, 4.688, 22.031], [8.294, 3.216, 20.649], [6.532, 6.857, 18.72], [3.047, 7.354, 20.933], [8.253, 5.758, 18.258], [4.805, 0.693, 20.45], [6.808, 9.719, 14.572], [3.048, 8.79, 22.458], [4.802, 5.944, 20.451], [4.797, 4.687, 22.033], [3.036, 4.62, 18.64], [3.112, 7.174, 18.776], [1.232, 0.852, 18.3], [8.297, 8.467, 20.647], [7.519, 7.44, 13.115], [7.571, 5.014, 13.241], [8.296, 5.94, 20.453], [2.999, 8.548, 16.579], [8.375, 6.591, 14.715], [3.191, 3.256, 17.1], [4.799, 8.468, 20.645], [10.044, 2.101, 20.936], [1.116, 7.562, 17.094], [7.17, 4.229, 18.205], [7.813, 9.454, 18.279], [6.478, 1.712, 18.786], [8.296, 0.691, 20.453], [6.553, 2.814, 16.791], [6.546, 5.978, 22.41], [10.051, 1.794, 18.901], [3.353, 3.492, 14.939], [1.698, 4.822, 16.539], [1.295, 0.693, 20.449], [10.199, 3.702, 16.527], [10.05, 8.789, 22.459], [4.664, 0.52, 18.302], [4.8, 9.938, 22.034], [1.294, 3.216, 20.642], [1.444, 5.881, 18.331], [4.542, 0.929, 13.879], [4.654, 1.79, 16.787], [9.896, 7.322, 18.757], [6.548, 7.351, 20.937], [4.797, 3.218, 20.644], [10.046, 7.352, 20.935], [6.547, 0.728, 22.412], [3.048, 0.73, 22.402], [4.454, 8.517, 14.867], [3.045, 3.54, 22.457], [10.378, 9.899, 17.704], [4.759, 5.853, 18.322], [3.06, 1.895, 18.799], [10.047, 3.539, 22.46], [4.106, 6.712, 16.517], [7.268, 3.312, 13.194], [5.144, 5.957, 14.074], [6.308, 6.172, 12.786], [5.202, 9.842, 13.799], [4.655, 2.624, 14.044], [1.275, 2.257, 16.864], [2.762, 10.067, 17.874], [9.255, 8.117, 11.879], [8.266, 0.615, 13.802], [6.354, 2.895, 14.705], [2.466, 10.469, 11.976], [5.056, 9.309, 17.348], [1.25, 7.709, 14.093], [9.056, 1.624, 9.912], [2.155, 4.798, 14.788], [6.58, 7.168, 15.846], [7.348, 2.004, 11.986], [1.804, 9.009, 15.147], [2.299, 6.357, 14.197]]}, "run_times": ["melt and quench of 2 cells with the learned potential PET-MAD, 64 runs (163 atoms): 1,989 to 5,285 s each on 4 vCPUs (AMD EPYC, Intel Xeon).", "r²SCAN relaxation, 127 runs (163 atoms): 100 to 832 s each on 16 vCPUs (AMD EPYC, Intel Xeon).", "HSE06 single point, 4 runs (163 atoms): 403 to 799 s each on 16 vCPUs (AMD EPYC, Intel Xeon)."]}